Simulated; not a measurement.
{"formula": "Rb2NiRh3F12", "space_group": "R-3m", "property": "relaxed structure and formation energy", "method": {"name": "r²SCAN+U (U = 2.4 eV on Ni)", "program": "dft", "known_error": "On oxides and halides with a U in our tests, it missed measured formation enthalpies by 0.03 eV per atom and volumes by 1% on average. Its competing phases and elements may have used any of our builds. Put on one zero, their energies agreed within 0.13 meV per atom in nine of ten, but about one magnetic run in fifty ended in another state."}, "notes": ["A learned potential took the relaxation's first steps, and DFT finished it. No distortion of lower symmetry was looked for, except any that an order of spins or orbitals brings, so the crystal may be unstable against one.", "The hull is built from a list of measured and predicted phases of these elements, in the same method. Most of those were relaxed by a learned potential and then loosely by DFT, which in a few left the potential's cell as it was.", "The energies of the metals with a U, and of O₂, F₂ and Cl₂, each have a shift that is fitted to measured formation enthalpies.", "In our tests on fluorides of Cr and Co, the method favoured the metal's higher valence by about 0.2 eV per metal atom, which bears on the energy above the hull.", "The states at the Fermi level are averaged over about 0.1 eV.", "A label such as F1 counts that element's sites, in the structure's order.", "The formation energy is relative to bcc Rb, Ni's fitted energy, fcc Rh and F₂'s fitted energy.", "Our list of phases has no other structure of this formula, so none was compared.", "r²SCAN+U can choose the wrong magnetic order, or give one to a crystal that really has none."], "caution": "Some of these results are doubtful; see the notes after them.", "values": {"formation_energy_eV_per_atom": -2.146, "energy_above_hull_meV_per_atom": 33, "band_gap_eV": 0.0, "states_at_fermi_level_per_eV_per_atom": 0.27, "unenhanced_sommerfeld_coefficient_mJ_per_K2_per_mol_of_atoms": 0.64, "density_g_per_cm3": 4.54, "volume_Å3_per_atom": 15.59, "magnetic_order": "ferromagnetic", "kind_of_order_is_decided_in_this_method": false, "net_moment_μB_per_formula_unit": 1.0, "dimensions_of_bonding": 3, "is_polar": false, "nearest_neighbours_Å": {"Rh–F": 1.98, "Ni–F": 1.99, "Rb–F": 3.02}, "neighbours": {"Rb": "9 F (3 at 3.02, 3 at 3.16 and 3 at 3.46 Å) [6 more F at 3.75 Å]", "Ni": "6 F at 1.99 Å [NiF₆ octahedron, angles 84 to 96°]", "Rh": "6 F (2 at 1.98 and 4 at 2.03 Å) [RhF₆ octahedron, angles 83 to 97°]", "F1": "1 Rh at 1.98 Å, 1 Ni at 1.99 Å (Rh–F–Ni 134°) and 1 Rb at 3.02 Å", "F2": "2 Rh at 2.03 Å (131° apart) and 2 Rb at 3.16 and 3.46 Å"}, "shortest_distances_of_other_pairs_Å": {"Ni–Rh": 3.65, "Rh–Rh": 3.7}, "lowest_mixture_of_other_formulas": [{"formula": "Rb2RhF5", "space_group": "P2_12_12_1", "share_of_atoms": 0.444, "formation_energy_eV_per_atom": -2.515, "structure_is_by_analogy": true}, {"formula": "RhF3", "space_group": "R-3c", "share_of_atoms": 0.37, "formation_energy_eV_per_atom": -1.827, "structure_is_from": "the Materials Project"}, {"formula": "NiF2", "space_group": "P4_2/mnm", "share_of_atoms": 0.167, "formation_energy_eV_per_atom": -2.309, "structure_is_from": "the Materials Project"}, {"formula": "Rh", "share_of_atoms": 0.018}], "energy_above_that_mixture_meV_per_atom": 33}, "structure": {"cell": {"a": 7.391, "c": 17.79}, "sites": [["Rb", "6c", 0, 0, 0.3649], ["Ni", "3a", 0, 0, 0], ["Rh", "9d", 0.5, 0, 0.5], ["F", "18h", 0.1328, 0.8672, 0.9422], ["F", "18h", 0.135, 0.865, 0.1963]], "relaxed_in": "r²SCAN+U (U = 2.4 eV on Ni)", "before_relaxation": {"source": "a calculated one from the Alexandria database", "space_group": "R-3m", "cell": {"a": 7.497, "c": 18.039}, "sites": [["Rb", "6c", 0, 0, 0.3671], ["Ni", "3a", 0, 0, 0], ["Rh", "9d", 0.5, 0, 0.5], ["F", "18h", 0.1331, 0.8669, 0.9425], ["F", "18h", 0.1357, 0.8643, 0.1958]]}}, "notes_on_the_results": {"notes": ["Through its 6 F, Ni shares corners with 6 Rh. Through its 6 F, Rh shares corners with 2 Ni and 4 Rh (Rh–F–Rh 131°). That count leaves out Rb.", "The magnetic order is undecided, since the lowest states are too close to rank with confidence.", "Occupations of the d shells' natural orbitals, out of 1 for each spin, with U = 2.4 eV on Ni: Ni, majority 1.00 × 3, 0.99 × 2 and minority 1.00 × 2, 0.99, 0.11 × 2.", "The electrons with a U may settle in several states, and this is the lowest that a search found in this cell.", "Its Fermi level lies about 0.1 eV above a gap of about 1.1 eV, with 1 electron between them for every 18 atoms.", "The crystal comes out as a metal with its U, which suits insulators: a U favours moments, and an order of charges or orbitals that would open a gap can be missed."]}, "run_times": {"relaxation_and_ground_state": ["The learned potential PET-OMat, first guess at the structure, which DFT may not use (18 atoms): 7 s on 4 vCPUs (Intel Xeon).", "r²SCAN+U single point, 13 runs (18 atoms): from 12 s (3×3×3 k-mesh, spin-polarised, light settings) to 42 s (50 k-points, spin-polarised, light settings) on 4 vCPUs (Intel Xeon), summing to 5.4 min.", "r²SCAN+U single point, 13 runs (spin-polarised): from 13 s (18 atoms, 50 k-points, light settings) to 3.1 min (36 atoms, 200 k-points) on 16 vCPUs (Intel Xeon), summing to 8.5 min.", "r²SCAN+U search for the lowest filling of the orbitals, 2 runs (18 atoms, 2×2×2 k-mesh, spin-polarised, light settings): 15 to 57 s each on 4 vCPUs (Intel Xeon).", "r²SCAN+U relaxation (18 atoms, 5×5×5 k-mesh, spin-polarised, 6 steps): 24 s on 16 vCPUs (Intel Xeon).", "r²SCAN+U single point with band energies, 2 runs (18 atoms, 400 k-points, spin-polarised): 21 s (bands at 12 k-points) and 61 s (bands at 101 k-points) on 16 vCPUs (Intel Xeon).", "Together these used 3.2 vCPU-hours."]}}